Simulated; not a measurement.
{"step": "Rh(acac)(CO)2* → Rh(CO)2* + acac*", "covered_by": "Al*, 18 in the cell, or 11.4 a nm²", "abbreviations": {"acac": "acetylacetonate, C5H7O2"}, "face": "Rh(111)", "about": "Part of a network of reactions for the thermal atomic layer deposition of Rh on itself. The slab was cut from the crystal at rev-vdW-DF2's lattice (a = 3.811 Å), and is 6.6 Å thick, with its lowest 50% of atoms held. In rev-vdW-DF2's tests of this slab with Cl, CO and an adatom, a finer k-mesh than the energies' moved an energy of adsorption by up to 0.01 eV (0.6%), a wider cell (where the site was the same) by 0.04 eV (2.1%), and more held layers by 0.06 eV (3.0%), where the percentages are of those energies' mean size. The clean slab has no moment in rev-vdW-DF2, but r²SCAN+rVV10 has a magnetic state that is 3 meV an atom lower, which isn't used.", "method": "Plane-wave PAW DFT in our DFT code. rev-vdW-DF2 made the structures and vibrations, from starts that learned potentials proposed, and r²SCAN+rVV10, optB88-vdW and RPBE are single points on those structures. optB88-vdW is close kin to rev-vdW-DF2, so their agreement shows little. RPBE has no dispersion, so it binds large fragments too weakly, to the slab and to each other. A star marks what is adsorbed. Energies are electronic, with no zero-point energy unless they say so. PET-MAD ran with D3 dispersion. The slab is Rh100, with its lowest 50 atoms held, in a cell of 1.57 nm² by 27.5 Å, with a dipole correction. Its k-mesh is 2×2 shifted for structures and 3×3 for energies, which are extrapolated from a Gaussian smearing of 0.2 eV. Each energy had a search for lower electronic states. rev-vdW-DF2's also tested for a magnet, and the other methods have spin only where it found one. In a bond or a structure the slab's atoms are marked (s) and the layer's (l), and z is from the slab's highest atom under the layer alone. Atoms count as bonded within 1.22 times the sum of their covalent radii plus 0.1 Å, and hollows of different stacking aren't told apart. Wavenumbers are with the slab held still, so by the reduced mass the stretch of a bond to one of its atoms is too low, by up to about half where that atom is much the lighter. The layer is held still too, so the stretch of a heavy atom's bond to one of its light atoms can be several times too low. The layer serves as the surface. Its atoms stay near their places in the lowest arrangement found in which all touch the slab, and none of the slab's moves by over about 1.8 Å. Each energy is taken against that layer alone. Whatever the equation names is added to the whole layer. Whether such a layer would form, or last at a process's temperature, isn't tested here. Each reactant and product is at its lowest found, in a cell of its own with the whole layer.", "the_layer_alone_in_rev-vdW-DF2": {"copies_by_their_bonds": {"Al to 3 Rh": 18}, "contacts_of_bonding_length_between_copies": {"Al–Al": 33}}, "search": "The learned potential PET-MAD began 32 scans, and refined the lowest. Another search began from a low pose of Rh(acac)(CO)2* that DFT had relaxed. DFT tried only the lowest few paths, and a lower one may exist. Moves between sites are taken to be faster than the step.", "known_errors": ["Against 15 barriers of small molecules on Ru, Rh, Ir and NiAl, derived from measurements (three are those of functionals that match molecular beams, one of them RPBE), the mean absolute error was 0.41 eV (46% of the mean size) in rev-vdW-DF2, 0.50 (55%) in r²SCAN+rVV10, 0.35 (39%) in optB88-vdW and 0.16 (18%) in RPBE. On average rev-vdW-DF2 put the 7 from the gas 0.56 eV (77%) too low, the 5 splittings on the surface 0.29 eV (31%) too low and the 3 recombinations 0.28 eV (22%) too high. In rev-vdW-DF2, 29 differences between them of over 0.2 eV (0.87 on average) were 58% off, and 86% had the right sign. So rev-vdW-DF2 missed our pass mark (0.2 eV and 25%, with differences under 50% off and 85% right in sign). RPBE met it. Trends between faces are barely tested. No measured case had a halogen, a precursor or a large ligand, or was on Mo or a silicide.", "In all 26 whole reactions that were checked against tabulated enthalpies (of metal halides, carbonyls and RuO₄), all four methods put the way from the gaseous precursor to the film too far uphill, by a mean 1.6 to 1.9 eV a molecule (47% to 57% of the mean size). Their spread doesn't show this error, and how it's shared among the steps is unknown.", "That check is of clean faces. Among spectators only two values were checked, water's binding among O on Ru and CO's barrier to burning among O on Rh (with 0.44 of a layer, against the measured 0.5), and the mean absolute error was 0.18 eV (20% of the mean size) in rev-vdW-DF2, 0.33 (37%) in r²SCAN+rVV10, 0.18 (21%) in optB88-vdW and 0.27 (30%) in RPBE. These are too few for a pass.", "A lower arrangement may exist. A fragment that is no step's reactant has seldom had such a start.", "Of 161 random states and tops on covered faces, a search twice as long from another seed found one lower by over 0.1 eV for 29 (18%), by 1.12 eV at most, and only a higher one for 25. It found one for 1 of the 2 that had none.", "In 14 random cases with no spin in the narrower cells, VASP's r²SCAN+rVV10 gave the saddles' heights over their two ends within 0.008 eV of this program's on average (1.0% of their mean size), and 0.04 eV at worst."], "outcome": "The top is a saddle that was converged on DFT's forces, with a negative curvature along its mode. DFT relaxations from its two sides gave the structures before and after it. Those could stop at 0.05 eV/Å, so either may be a shelf and no true minimum.", "top_above_the_reactants_eV": {"covered": {"rev-vdW-DF2": 0.47, "r²SCAN+rVV10": 0.48, "optB88-vdW": 0.51, "RPBE": 0.52, "range": "0.05 eV, 10% of their mean size (0.04 eV without RPBE)"}, "clean": {"rev-vdW-DF2": 0.96, "r²SCAN+rVV10": 0.95, "optB88-vdW": 0.98, "RPBE": 0.9}}, "top_above_the_free_molecule_eV": {"covered": {"rev-vdW-DF2": -3.69, "r²SCAN+rVV10": -4.17, "optB88-vdW": -3.84, "RPBE": -1.81, "range": "2.36 eV, 70% of their mean size (0.48 eV without RPBE)", "signs": "agree"}, "clean": {"rev-vdW-DF2": -2.31, "r²SCAN+rVV10": -2.99, "optB88-vdW": -2.29, "RPBE": 0.23}}, "rise_of_the_top_from_the_clean_face_eV": {"rev-vdW-DF2": -1.37, "r²SCAN+rVV10": -1.17, "optB88-vdW": -1.55, "RPBE": -2.04, "range": "0.87 eV, 57% of their mean size (0.38 eV without RPBE)", "signs": "agree"}, "rates": {"about": "By transition-state theory, at kT/h over the highest in free energy of the top and the two sides, with no tunnelling, diffusion or count of equivalent paths. Where two fragments meet, a constant is per site, and is to be multiplied by both coverages. The adsorbate's atoms vibrate harmonically on a rigid slab, with imaginary modes and those under 50 cm⁻¹ raised to that, which understates the entropy of what is loosely bound. They leave out the layer's own vibrations and the entropy of its arrangements. The products apart have no energy here, so no rise to them is counted.", "°C": [200, 300, 400], "forward": {"rev-vdW-DF2_zero_point_change_to_the_top_eV": -0.02, "rev-vdW-DF2_prefactor_over_the_top_at_300_°C_per_s": "2.8e+12", "log10_rate_constant_per_s": {"rev-vdW-DF2": [7.7, 8.5, 9.1], "r²SCAN+rVV10": [7.6, 8.4, 9.1], "optB88-vdW": [7.2, 8.1, 8.8], "RPBE": [7.1, 8.1, 8.8], "range": [0.6, 0.4, 0.3], "range_without_RPBE": [0.5, 0.4, 0.3]}}, "from_the_gas": {"about": "Of an ideal gas that is trapped at every collision, and then either leaves or takes this step, on 15 sites a nm².", "collisions_per_site_and_s_at_10_Pa": [5000.0, 4600.0, 4200.0], "log10_chance_per_collision": {"rev-vdW-DF2": [0.0, 0.0, 0.0], "r²SCAN+rVV10": [0.0, 0.0, 0.0], "optB88-vdW": [0.0, 0.0, 0.0], "RPBE": [0.0, 0.0, 0.0], "range": [0.0, 0.0, 0.0], "range_without_RPBE": [0.0, 0.0, 0.0]}}}, "in_rev-vdW-DF2": {"apart": {"Rh(acac)(CO)2*": "Rh to 4 Al; C to 1 Al; O to 1 Al; O to 2 Al"}, "along_the_path": {"before": {"eV_against_the_top_on_the_structures_mesh": -0.12, "parting_Rh1–O15_Å": 2.34, "bonded": "Rh to 4 Al; O to 2 Al; C to 1 Al; O to 1 Al"}, "top": {"eV_against_the_top_on_the_structures_mesh": 0.0, "parting_Rh1–O15_Å": 2.84, "bonded": "Rh to 4 Al and 1 Rh; O to 2 Al; C to 1 Al; O to 1 Al"}, "after": {"eV_against_the_top_on_the_structures_mesh": -0.41, "parting_Rh1–O15_Å": 3.55, "bonded": "Rh to 4 Al and 1 Rh; O to 2 Al; C to 1 Al; O to 1 Al"}}, "at_the_top": {"bonds_to_the_slab_Å": {"Rh1–Al(l)": [2.5, 2.52, 2.59, 2.87], "Rh1–Rh(s)": [3.04], "O7–Al(l)": [1.91, 1.93], "C10–Al(l)": [2.08], "O15–Al(l)": [1.77]}, "own_bonds_Å": {"C2–C6": 1.49, "C6–O7": 1.4, "C6–C8": 1.34, "C8–C10": 1.5, "C10–C11": 1.53, "C10–O15": 1.47, "Rh1–C16": 1.94, "C16–O17": 1.16, "Rh1–C18": 1.88, "C18–O19": 1.16}, "bader_charge_e": -3.77, "bader_charges_e": {"Rh1": -0.91, "C2": 0.04, "C6": 0.39, "O7": -1.49, "C8": -0.0, "C10": -0.12, "C11": 0.01, "O15": -1.27, "C16": 0.85, "O17": -1.11, "C18": 0.92, "O19": -1.12}, "work_function_eV": {"the_layer_alone": 4.57, "with_it": 4.38}, "wavenumbers_cm-1": "33i 48 52 72 77 87 91 111 118 136 151 155 207 219 256 272 275 300 313 331 347 366 403 459 463 482 484 551 599 612 800 828 866 919 975 1007 1026 1043 1117 1152 1278 1335 1365 1399 1415 1416 1422 1646 1944 1976 2880 2925 2936 2973 2983 3009 3043", "structure_Å": "Rh1 0.00 0.00 3.17; C2 -4.11 0.65 5.42; H3 -5.20 0.75 5.29; H4 -3.92 0.34 6.45; H5 -3.67 1.65 5.26; C6 -3.57 -0.33 4.45; O7 -3.75 0.05 3.11; C8 -2.92 -1.47 4.74; H9 -2.75 -1.65 5.81; C10 -2.50 -2.59 3.82; C11 -2.82 -3.89 4.56; H12 -3.90 -3.98 4.78; H13 -2.51 -4.77 3.99; H14 -2.26 -3.91 5.51; O15 -1.05 -2.60 3.61; C16 1.46 -0.93 4.04; O17 2.24 -1.40 4.75; C18 -0.63 1.05 4.60; O19 -0.93 1.70 5.51; Rh(s) -0.40 -0.83 0.27; Al(l) 2.04 0.47 1.81; Al(l) -0.32 -2.60 1.99; Al(l) -0.35 2.09 1.82; Al(l) -2.26 0.17 1.91; Al(l) -5.28 0.36 1.99; Al(l) -3.21 -2.50 1.87"}}, "notes": ["Rh(acac)(CO)2* is bound differently on the clean face (Rh to 3 Rh; C to 1 Rh (×4); O to 1 Rh), so the two faces' values are of unlike states."], "doubts": ["Some of these results are doubtful; see the notes after them."], "notes_on_the_results": {"doubts": ["Rh(acac)(CO)2* moves an atom of the slab or the layer by 1.09 Å, so it doesn't simply lie on the face as that was cut.", "Rh(acac)(CO)2* is 0.17 eV higher in rev-vdW-DF2 in the lowest pose found with no bond past the usual limit.", "On PET-MAD 33 of 112 starts of Rh(acac)(CO)2* broke up, so it may split as it lands. Its state is only the lowest that stayed whole.", "The top moves an atom of the slab or the layer by 1.39 Å, so it doesn't simply lie on the face as that was cut."]}, "run_times": ["a search for a fragment's layers with the learned potential PET-MAD (131 atoms): 1,475 s on 16 vCPUs (Intel Xeon).", "anneals by molecular dynamics, and relaxations with a learned potential, and not DFT (118 atoms): 59 s on one shared H100.", "relaxations with a learned potential, and not DFT (118 atoms): 1 s on one shared H100.", "rev-vdW-DF2 relaxation of a slab in our DFT code, 5 runs (118 atoms): 87 to 199 s each on 16 vCPUs (AMD EPYC, Intel Xeon).", "rev-vdW-DF2 single point on a slab in our DFT code, with a search for lower electronic states, 3 runs (118 atoms): 148 to 2,865 s each on 16 vCPUs (Intel Xeon).", "a search for a fragment's poses with the learned potential PET-MAD (137 atoms): 3,530 s on 16 vCPUs (Intel Xeon).", "a search for a step's saddles with the learned potential PET-MAD, 3 runs (137 atoms): 3,162 to 5,956 s each on 16 vCPUs (AMD EPYC, Intel Xeon).", "rev-vdW-DF2 search for a saddle and its ends in our DFT code, with the learned potential PET-MAD choosing the steps, 2 runs (137 atoms): 6,933 to 10,185 s each on 16 vCPUs (Intel Xeon).", "r²SCAN+rVV10 single point on a slab in our DFT code, with a search for lower electronic states, 2 runs (118 to 137 atoms): 591 to 701 s each on 16 vCPUs (AMD EPYC, Intel Xeon).", "optB88-vdW single point on a slab in our DFT code, with a search for lower electronic states, 2 runs (118 to 137 atoms): 115 to 159 s each on 16 vCPUs (AMD EPYC).", "RPBE single point on a slab in our DFT code, with a search for lower electronic states, 2 runs (118 to 137 atoms): 132 to 357 s each on 16 vCPUs (Intel Xeon).", "a run of our DFT code that needed more memory (137 atoms): 1,055 s on 16 vCPUs (Intel Xeon).", "rev-vdW-DF2 single point on a slab in our DFT code, with a search for lower electronic states (137 atoms): 727 s on 32 vCPUs (Intel Xeon).", "rev-vdW-DF2 force constants of an adsorbate by finite differences in our DFT code, 4 runs (137 atoms): 964 to 2,412 s each on 16 vCPUs (AMD EPYC, Intel Xeon)."]}